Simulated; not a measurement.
{"material": "amorphous B₅₇N₁₉H₁₄Si₁₀ at 2.378 g/cm³", "family": "covalent amorphous films", "design": {"base": "B", "second": "Si", "second_percent": 10, "third": "H", "third_percent": 14, "fourth": "N", "fourth_percent": 19, "packing": 91}, "nominal_atomic_percent": {"B": 57.0, "H": 14.0, "N": 19.0, "Si": 10.0}, "method": "Learned potentials (NEPs) cooled 6 melts of about 110 atoms (starting temperature 3100 to 3700 K) at 6.8 to 30 K/ps, at the design's density. Of several coolings of each, the amorphous one of lowest energy was annealed by the learned potential PET-MAD. The amorphous ones were 6 from NEP89. r²SCAN+rVV10 then relaxed each glass's atoms at 0 K. Springs hindered gas molecules from forming while it was hot, and where there is Si they also hinder any O from bonding to C or H. The density is an input. So fast a quench leaves far more dangling bonds than a real film has, and the composition may really crystallise or unmix. VASP then calculated the cells in r²SCAN+rVV10 at one k-point, without spin. A cell counts as relaxed if no force is over 0.15 eV/Å. A learned potential proposes how the ions follow a strain or a field, and directions in which it slides are pinned. That can leave one cell's modulus a fifth too high. The moduli are Voigt's averages, an upper bound. Neighbours are counted within 0.4 Å of the sum of their covalent radii but not across four-membered rings, and their means are over the atoms other than hydrogen. The mean bond length averages each kind of bond's median, and leaves out bonds to hydrogen. The formation energy is from the elements' crystals and molecules, whose runs had their own cutoff and k-meshes, with no correction. The electrons' responses are plain r²SCAN's. The spectrum is of independent electrons on a finer mesh, with the empty bands raised by HSE06's shift. The index is at 633 nm, from ε∞ in a finite field, with that spectrum's dispersion. A defect's absorption can pull a cell's index below √ε∞.", "check_against_measurements": {"summary": "Against measurements on deposited films, at their measured densities, this method's mean error, and its root-mean-square error in a change, were: Young's modulus 15% high and 31% (9 cases, and 4 with no value); index 31% high and 76% (10 cases, and 7 with no value); dielectric constant κ 4% low and 23% (13 cases, and 1 with no value). Over amorphous materials of all sorts, they were 1% high and 2% for 50 bond lengths, and 1% high and 13% for 53 coordination numbers. The index did no better than predicting no change. No formation energy or thermal conductivity was compared.", "properties": {"Young's modulus": {"bar": "missed, with an error in a change of 31%, against a bar of 22% and 143% for predicting no change", "least_change_taken_as_resolved": "37%"}, "dielectric constant κ": {"bar": "missed, with an error in a change of 23%, against a bar of 15% and 40% for predicting no change", "least_change_taken_as_resolved": "27%"}, "mean bond length": {"bar": "missed, with an error in a change of 2.7% among films, against a bar of 2% and 22% for predicting no change", "least_change_taken_as_resolved": "4%"}, "mean coordination number": {"bar": "missed, with an error in a change of 13% (15% among films), against a bar of 10% and 69% for predicting no change", "least_change_taken_as_resolved": "17%"}}, "failed": {"refractive index": "an error in a change of 76%, against a bar of 3.5% and 18% for predicting no change"}}, "density_g_per_cm3": {"mean": 2.378, "standard_error": 0.0, "cells": 6}, "youngs_modulus_gpa": {"mean": 244.285, "standard_error": 4.552, "cells": 6}, "mean_coordination": {"mean": 4.626, "standard_error": 0.035, "cells": 6}, "mean_bond_length_angstrom": {"mean": 1.739, "standard_error": 0.005, "cells": 6}, "formation_energy_ev_per_atom": {"mean": -0.224, "standard_error": 0.012, "cells": 6}, "pressure_gpa": {"mean": 3.37, "standard_error": 0.608, "cells": 6}, "reuss_lower_bound_on_youngs_modulus_gpa": 232.859, "neighbours": {"B": {"B": {"number": 3.809, "median_distance_angstrom": 1.771}, "H": {"number": 0.236, "median_distance_angstrom": 1.196}, "N": {"number": 0.719, "median_distance_angstrom": 1.476}, "Si": {"number": 0.361, "median_distance_angstrom": 2.047}}, "H": {"B": {"number": 0.957, "median_distance_angstrom": 1.196}, "N": {"number": 0.129, "median_distance_angstrom": 1.026}, "Si": {"number": 0.075, "median_distance_angstrom": 1.505}}, "N": {"B": {"number": 2.151, "median_distance_angstrom": 1.476}, "H": {"number": 0.095, "median_distance_angstrom": 1.026}, "Si": {"number": 1.032, "median_distance_angstrom": 1.75}}, "Si": {"B": {"number": 2.061, "median_distance_angstrom": 2.047}, "H": {"number": 0.106, "median_distance_angstrom": 1.505}, "N": {"number": 1.97, "median_distance_angstrom": 1.75}, "Si": {"number": 0.212, "median_distance_angstrom": 2.35}}}, "notes_on_the_results": {"remarks": ["Cell 1 gave no response to a field. Its ε∞ was very uneven or far too large, as a level in the gap can make it, and is left out.", "Cell 2 gave no response to a field. Its ε∞ was very uneven or far too large, as a level in the gap can make it, and is left out.", "Cell 4 gave no response to a field. Its ε∞ was very uneven or far too large, as a level in the gap can make it, and is left out.", "HSE06's highest filled and lowest empty levels at Γ, which may be a defect's, lie 0.86, 0.99, 1.23, 0.88 eV apart in the cells. It puts the six levels on each side of the gap 0.57 eV further apart, on average, than r²SCAN does."]}, "run_times": ["melt and quenches on learned NEPs in LAMMPS, and an anneal on PET-MAD-S 1.6, 6 runs (109 to 111 atoms): 4,465 to 6,842 s each on 4 vCPUs (AMD EPYC, Intel Xeon).", "r²SCAN+rVV10 relaxation in VASP, 6 runs (109 to 111 atoms): 336 to 1,196 s each on 16 vCPUs (AMD EPYC).", "r²SCAN response to a field in VASP, 4 runs (109 to 111 atoms): 1,024 to 1,677 s each on 16 vCPUs (AMD EPYC).", "r²SCAN+rVV10 force constants in VASP, 3 runs (109 to 111 atoms): 545 to 645 s each on 16 vCPUs (AMD EPYC).", "r²SCAN+rVV10 elastic constants in VASP, 6 runs (109 to 111 atoms): 457 to 1,169 s each on 16 vCPUs (AMD EPYC, Intel Xeon).", "HSE06 levels in VASP, 4 runs (109 to 111 atoms): 38 to 65 s each on 16 vCPUs (AMD EPYC, Intel Xeon).", "r²SCAN optical spectrum in VASP, 4 runs (109 to 111 atoms): 155 to 339 s each on 16 vCPUs (AMD EPYC, Intel Xeon).", "r²SCAN+rVV10 force constants in VASP, with no result: 330 s on 16 vCPUs (AMD EPYC)."]}